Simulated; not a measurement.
{"formula": "BiAuO2", "space_group": "P2_1/m", "property": "dielectric response", "method": {"name": "r²SCAN perturbation theory, at 0 K", "program": "dft", "known_error": "In our tests of r²SCAN on salts of Pb or Bi, without spin–orbit coupling, the static permittivity was typically 17% from the measured one and up to 68% (12 crystals), and no electronic permittivity under 10 was compared with a measurement."}, "notes": ["The indices and the reflectance, at normal incidence, hold well below the gap and above the vibrations, and the polarisability is by Clausius and Mossotti's relation. A single permittivity is a mean over directions, and the single index and the reflectance follow from the mean electronic permittivity. The principal indices are listed lowest first, and the birefringence is their spread.", "Tensors have x along a and y in the plane of a and b, and a Born tensor is that of the atom at its site's listed position, with a row for each direction of the field. An element's sites are numbered in the structure's order.", "The listed frequencies are harmonic, at Γ and transverse, with each degenerate set given once. Stability away from Γ wasn't calculated.", "The remaining notes are on the crystal's structure and ground state.", "In our tests on compounds of Rh, Ir, Pd, Pt or Au with oxygen or a halogen, the gap in r²SCAN was typically 30 to 50% narrower than HSE06's, which may itself be too wide.", "With spin–orbit coupling a gap in r²SCAN is usually too narrow, so it needn't be nearer the real one than the gap without."], "caution": "Some of these results are doubtful; see the notes after them.", "structure": {"cell": {"a": 6.435, "b": 3.612, "c": 6.717, "beta": 116.11}, "sites": [["Bi", "2e", 0.0695, 0.25, 0.2657], ["Au", "2e", 0.4706, 0.25, 0.8115], ["O", "2e", 0.1215, 0.25, 0.6925], ["O", "2e", 0.8172, 0.25, 0.9171]], "relaxed_in": "r²SCAN", "starting_structure": "a calculated one from the Materials Project"}, "values": {"static_permittivity": 26.8, "electronic_permittivity": 6.7, "ionic_permittivity": 20.1, "refractive_index": 2.59, "principal_refractive_indices": [2.465, 2.643, 2.65], "birefringence": 0.185, "reflectance_below_the_gap": 0.196, "electronic_polarisability_Å3_per_formula_unit": 11.0, "static_permittivity_tensor": [[14.3, 0, -10.0], [0, 39.5, 0], [-10.0, 0, 26.7]], "electronic_permittivity_tensor": [[6.12, 0, -0.19], [0, 7.02, 0], [-0.19, 0, 6.94]], "born_charges_e": [{"site": "Bi", "mean": 4.48, "tensor": [[3.45, 0, -0.98], [0, 5.27, 0], [-0.89, 0, 4.7]]}, {"site": "Au", "mean": 0.5, "tensor": [[1.94, 0, 0.77], [0, -0.3, 0], [0.68, 0, -0.15]]}, {"site": "O1", "mean": -2.46, "tensor": [[-2.72, 0, 0.12], [0, -2.78, 0], [0.16, 0, -1.87]]}, {"site": "O2", "mean": -2.52, "tensor": [[-2.67, 0, 0.09], [0, -2.2, 0], [0.05, 0, -2.68]]}], "infrared_active_frequencies_cm-1": [57, 66, 168, 218, 235, 336, 411, 547, 578], "permittivity_that_each_adds": [7.82, 5.71, 0.27, 2.22, 2.61, 0.4, 0.53, 0.22, 0.37], "other_optical_frequencies_cm-1": [58, 70, 75, 96, 116, 142, 284, 294, 367, 387, 563, 611], "highest_polar_longitudinal_frequency_cm-1": 648}, "ground_state": {"method": "r²SCAN", "program": "dft", "energy_above_hull_meV_per_atom": 49, "magnetic_order": "none"}, "notes_on_the_results": {"notes": ["The k-mesh may be coarse for the vibrations. It wasn't refined further, since a small error in their forces would change the static permittivity by under 4%.", "Light that passes straight through the layers has indices of 2.472 and 2.650, which differ by 0.178.", "For a field straight across the layers the static permittivity is 26.7. Of the 20.1 that the ions add to the mean permittivity, 7.82 comes from the vibration at 57 cm⁻¹ (kinetic energy 50% Bi and 49% Au), 5.71 from that at 66 cm⁻¹ (50% Bi and 49% Au) and 2.61 from that at 235 cm⁻¹ (93% O). The polar vibrations' mean frequency, weighted by what each adds and taken over inverse squares, is 73 cm⁻¹.", "The lowest optical vibration's kinetic energy is 50% Bi and 49% Au, and the highest one's 99% O.", "With so narrow a gap the electronic permittivity can be far off.", "The structure's symmetry forbids piezoelectricity.", "The remaining notes are on the crystal's structure and ground state.", "Learned potentials relaxed some other structures of this formula and put them higher, and DFT didn't calculate them, so one may still be lower."]}, "run_times": {"this_property": ["r²SCAN DFPT Γ-point phonons, permittivity and Born charges with their ground state (8 atoms, 120 k-points, further k-points of its own for the field's response): 5 s on one H100 GPU."]}}